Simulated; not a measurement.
{"series": "Knocking atoms off AlN(10-10), with one F on each top Al and one H on each top N, along the normal", "what_changes": "the kicked atoms", "about": "These values are gathered from the members' own records, and the series may have further members that aren't given here. A pair of members is compared in the methods that have both. The methods disagree on it if two put it in opposite orders, each by more than any stated margin, and it's otherwise too close to tell if one is within that margin. Signs are counted likewise. A percentage is null where the mean size is within the margin. Agreement between methods doesn't show that they're right.", "quantities": [{"quantity": "the least kick that takes it off, in eV", "methods_and_checks": ["Molecular dynamics in r²SCAN in VASP, on few k-points, with each threshold found to within 3%. Where surfaces are compared, each has one site, chosen for its few bonds to the host, and beside a foreign atom if any is. It needn't be the easiest site. A group's atoms all get the same velocity, and the threshold for a recoil of just one of them could be quite different. A sample was searched again in other functionals. Three thresholds in r²SCAN were checked against electron-beam damage. A threshold's largest part is the energy to free an atom, which was checked by 24 elements' cohesive energies, without zero-point or spin–orbit terms. In r²SCAN those are a mean of 0.36 eV (6%) off, and the differences between elements 0.51 eV (25%), of which 94% have the right sign. The three thresholds meet the marks that were set beforehand, and those differences miss theirs, of 20%. Neither check has a surface of this sort, so it's unchecked."], "members": [{"member": "Al from atom 72, with 4 bonds to N", "note": "It probably has to squeeze past another atom. After a weaker kick it comes back while moving fast sideways, and might then bounce off. Its own record lists doubts.", "r²SCAN": 22.8}, {"member": "AlF from atom 85, with 3 bonds to N", "r²SCAN": 14.4}, {"member": "F from atom 96, with 1 bond to Al", "r²SCAN": 7.84}, {"member": "H from atom 102, with 1 bond to N", "r²SCAN": 5.36}, {"member": "N from atom 78, with 4 bonds to Al", "note": "It probably has to squeeze past another atom. Its own record lists doubts.", "r²SCAN": 18.7}, {"member": "NH from atom 90, with 3 bonds to Al", "note": "Its own record lists doubts.", "r²SCAN": 10.9, "PBEsol": 10.9, "RPBE": 9.86}]}, {"quantity": "the frozen removal energy, in eV", "methods_and_checks": ["In VASP, on few k-points. The energy to take the kicked atoms far away with every atom frozen, theirs and the slab's, as single points on the r²SCAN structure. The slab and the free atoms are each neutral, and each the lowest that a few starting spins led to. The other methods start from r²SCAN's electronic states, and only rVV10 has long-range dispersion. Nothing relaxes, so it's more than a desorption energy. It can't be measured."], "members": [{"member": "Al from atom 72, with 4 bonds to N", "note": "Its own record lists doubts.", "r²SCAN": 13.99, "r²SCAN+rVV10": 14.18, "PBEsol": 14.18, "RPBE": 12.68, "HSE06": 14.09}, {"member": "AlF from atom 85, with 3 bonds to N", "r²SCAN": 9.28, "r²SCAN+rVV10": 9.5, "PBEsol": 9.11, "RPBE": 7.9, "HSE06": 9.2}, {"member": "F from atom 96, with 1 bond to Al", "r²SCAN": 7.17, "r²SCAN+rVV10": 7.21, "PBEsol": 7.36, "RPBE": 6.79, "HSE06": 6.95}, {"member": "H from atom 102, with 1 bond to N", "r²SCAN": 5.18, "r²SCAN+rVV10": 5.21, "PBEsol": 5.41, "RPBE": 4.98, "HSE06": 5.25}, {"member": "N from atom 78, with 4 bonds to Al", "note": "Its own record lists doubts.", "r²SCAN": 11.78, "r²SCAN+rVV10": 11.87, "PBEsol": 11.81, "RPBE": 10.91, "HSE06": 11.6}, {"member": "NH from atom 90, with 3 bonds to Al", "note": "Its own record lists doubts.", "r²SCAN": 8.1, "r²SCAN+rVV10": 8.21, "PBEsol": 8.22, "RPBE": 7.24, "HSE06": 7.89}], "agreement": {"margin": 0.1, "all methods": {"on_each_member's_sign": {"agree": 6, "disagree": 0}, "on_each_pair's_order": {"agree": 15, "disagree": 0}}, "r²SCAN+rVV10 against r²SCAN": {"on_each_member's_sign": {"agree": 6, "disagree": 0}, "on_each_pair's_order": {"agree": 15, "disagree": 0}, "mean_difference": 0.113, "mean_absolute_difference_as_percent_of_the_mean_size": 1.2, "mean_absolute_difference_in_changes_between_members_as_percent_of_their_mean_size": 2.4}, "PBEsol against r²SCAN": {"on_each_member's_sign": {"agree": 6, "disagree": 0}, "on_each_pair's_order": {"agree": 15, "disagree": 0}, "mean_difference": 0.0983, "mean_absolute_difference_as_percent_of_the_mean_size": 1.7, "mean_absolute_difference_in_changes_between_members_as_percent_of_their_mean_size": 4.3}, "RPBE against r²SCAN": {"on_each_member's_sign": {"agree": 6, "disagree": 0}, "on_each_pair's_order": {"agree": 15, "disagree": 0}, "mean_difference": -0.833, "mean_absolute_difference_as_percent_of_the_mean_size": 9.0, "mean_absolute_difference_in_changes_between_members_as_percent_of_their_mean_size": 14.7}, "HSE06 against r²SCAN": {"on_each_member's_sign": {"agree": 6, "disagree": 0}, "on_each_pair's_order": {"agree": 15, "disagree": 0}, "mean_difference": -0.0867, "mean_absolute_difference_as_percent_of_the_mean_size": 1.5, "mean_absolute_difference_in_changes_between_members_as_percent_of_their_mean_size": 4.3}}}]}